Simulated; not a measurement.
{"material": "amorphous Sr₀.₈Hf₀.₂O₀.₇₃N₀.₃₁ on SiGe", "family": "amorphous insulators on silicon, germanium and other cubic channels", "design": {"channel": "SiGe", "host": "Sr", "guest": "Hf", "share": 0.2, "nitrogen": 0.3}, "what": "one periodic stack of amorphous Sr₀.₈Hf₀.₂O₀.₇₃N₀.₃₁ and SiGe(001), with two interfaces", "formula": "Hf12Sr47Ge44N22O54Si44", "method": "A stack is periodic, with two abrupt interfaces on SiGe(001), and has no native oxide, interlayer, hydrogen or fixed charge. The insulator has just enough extra anions to take the electrons of the faces' cut bonds. The channel is an unstrained, ordered cell of eight atoms, and not a random alloy. The insulator was melted and quenched between the faces by the learned potential PET-MAD, with every mass set to 25 u, under restraints that keep the channel whole, its back bonds free of anions, the anions apart and the film unpolarised. Then r²SCAN relaxed it for up to about eight steps at one k-point, with the channel's inner planes held, and lined up the two sides by the potentials at their atoms. The insulator's edges are medians over 6 cells of the glass alone, which PET-MAD quenched and r²SCAN relaxed. They are from PBE0 with 1/ε∞ of exact exchange, in one snapshot of PET-MAD's zero-point and 300 K vibrations. The channel's edges are HSE06's at r²SCAN's lattice, with the valence edge raised as spin–orbit coupling raises r²SCAN's. The code is our DFT code, but for the channel's lattice and spin–orbit shift and the glass's ε∞, which are VASP's.", "check_against_measurements": {"summary": "This method failed its check, against internal photoemission from one group on 12 channels and photoemission from seven groups on silicon. Between channels, a change in the insulator's conduction edge over the channel's valence edge was 0.68 eV off (root mean square), where 0.5 was allowed and predicting no change gives 0.70. A change of insulator was 0.69 eV off for electrons, against 0.64, and 0.87 for holes, against 0.92. Without silica, both were about twice as far off as predicting no change. Against internal photoemission, the conduction edges of insulators other than silica lay 0.5 eV too low on silicon, on average, and 0.5 eV too high on germanium. Barriers for holes were 0.7 eV too high on average, and Al₂O₃'s and HfO₂'s on silicon 0.9 to 2.3 eV too high. Nine of the alloy channels weren't compared, SiGe among them. The channel's gap, which the barrier for electrons subtracts, is unchecked, as are the density, the permittivity and the bonds.", "properties": {}}, "caveats": ["The potential feels no long-range field, and it sets where the ions near the interface end up, and so the interface's dipole. Melting eight pairs again in r²SCAN moved their mean barriers by up to 0.7 eV, and the standard errors leave that out.", "A stack has a gap if r²SCAN gives it over 0.3 eV at its one k-point. The others are averaged in, and the mean is unsound if they are the majority.", "By our own rule, a cell is partly crystallised if its cations' strongest Bragg peak is over half a perfect crystal's. Glassy ones have 0.15 to 0.4 of it, and some lie between.", "The hybrid's gaps of these glasses can miss those of real films by about 2 eV either way. Silica's is 9.9 eV against a measured 8.9 (Afanas'ev and Stesmans, 2000)."], "this_stack": {"electron_barrier_ev": null, "hole_barrier_ev": null, "r2scan_gap_at_one_k_point_ev": 0.036}, "mean_of_all_stacks": {"electron_barrier_ev": null, "hole_barrier_ev": null, "percent_with_a_gap": 30.0}, "partly_crystallised": false, "strongest_bragg_peak_of_the_cations": 0.226, "mean_atom_of_the_channel_faces": {"bonds_to_insulator_anions": 1.75, "bonds_to_insulator_cations": 0.0, "bonds_along_the_face": 0.25, "share_with_under_four_bonds": 0.0}, "largest_force_left_ev_angstrom": 0.874, "quench_ps": 13.8, "structure_from_learned_potential": {"lattice_angstrom": [[11.106, 0.0, 0.0], [0.0, 11.106, 0.0], [0.0, 0.0, 38.707]], "sites_fractional": [["Si", 0.0375, 0.0373, 0.3587], ["Ge", 0.2043, 0.2018, 0.3535], ["Si", 0.0249, 0.5101, 0.3596], ["Ge", 0.2241, 0.7279, 0.3605], ["Si", 0.5144, 0.0323, 0.3576], ["Ge", 0.7259, 0.2335, 0.3702], ["Si", 0.5141, 0.5138, 0.3636], ["Ge", 0.7231, 0.7315, 0.3659], ["Si", 0.122, 0.3727, 0.3217], ["Ge", 0.378, 0.1309, 0.3198], ["Si", 0.1202, 0.8773, 0.3233], ["Ge", 0.3805, 0.6236, 0.3249], ["Si", 0.6226, 0.3742, 0.3269], ["Ge", 0.8771, 0.1351, 0.3272], ["Si", 0.6169, 0.8737, 0.3254], ["Ge", 0.8734, 0.6229, 0.3261], ["Si", 0.9987, 0.2498, 0.2871], ["Ge", 0.2486, 0.9976, 0.2865], ["Si", 0.9983, 0.7482, 0.2884], ["Ge", 0.25, 0.5008, 0.2877], ["Si", 0.5065, 0.2565, 0.287], ["Ge", 0.749, 0.0013, 0.2903], ["Si", 0.5015, 0.7503, 0.2879], ["Ge", 0.7467, 0.4985, 0.289], ["Si", 0.1223, 0.125, 0.2511], ["Ge", 0.3778, 0.375, 0.2511], ["Si", 0.1223, 0.625, 0.2511], ["Ge", 0.3778, 0.875, 0.2511], ["Si", 0.6223, 0.125, 0.2511], ["Ge", 0.8778, 0.375, 0.2511], ["Si", 0.6223, 0.625, 0.2511], ["Ge", 0.8778, 0.875, 0.2511], ["Si", 0.0027, 0.0, 0.2152], ["Ge", 0.2472, 0.25, 0.2152], ["Si", 0.0027, 0.5, 0.2152], ["Ge", 0.2472, 0.75, 0.2152], ["Si", 0.5027, 0.0, 0.2152], ["Ge", 0.7472, 0.25, 0.2152], ["Si", 0.5027, 0.5, 0.2152], ["Ge", 0.7472, 0.75, 0.2152], ["Si", 0.1223, 0.375, 0.1793], ["Ge", 0.3778, 0.125, 0.1793], ["Si", 0.1223, 0.875, 0.1793], ["Ge", 0.3778, 0.625, 0.1793], ["Si", 0.6223, 0.375, 0.1793], ["Ge", 0.8778, 0.125, 0.1793], ["Si", 0.6223, 0.875, 0.1793], ["Ge", 0.8778, 0.625, 0.1793], ["Si", 0.0027, 0.25, 0.1435], ["Ge", 0.2472, 0.0, 0.1435], ["Si", 0.0027, 0.75, 0.1435], ["Ge", 0.2472, 0.5, 0.1435], ["Si", 0.5027, 0.25, 0.1435], ["Ge", 0.7472, 0.0, 0.1435], ["Si", 0.5027, 0.75, 0.1435], ["Ge", 0.7472, 0.5, 0.1435], ["Si", 0.1223, 0.125, 0.1076], ["Ge", 0.3778, 0.375, 0.1076], ["Si", 0.1223, 0.625, 0.1076], ["Ge", 0.3778, 0.875, 0.1076], ["Si", 0.6223, 0.125, 0.1076], ["Ge", 0.8778, 0.375, 0.1076], ["Si", 0.6223, 0.625, 0.1076], ["Ge", 0.8778, 0.875, 0.1076], ["Si", 0.0076, 0.9976, 0.0688], ["Ge", 0.2476, 0.2451, 0.0707], ["Si", 0.0038, 0.5016, 0.0713], ["Ge", 0.2432, 0.7516, 0.0717], ["Si", 0.4998, 0.0092, 0.0723], ["Ge", 0.7424, 0.2539, 0.071], ["Si", 0.5054, 0.5034, 0.0718], ["Ge", 0.752, 0.7466, 0.0699], ["Si", 0.1227, 0.3739, 0.0363], ["Ge", 0.3871, 0.136, 0.0324], ["Si", 0.1257, 0.8643, 0.03], ["Ge", 0.3824, 0.6328, 0.0381], ["Si", 0.6181, 0.3811, 0.0336], ["Ge", 0.882, 0.1369, 0.0368], ["Si", 0.6203, 0.8825, 0.0388], ["Ge", 0.9019, 0.6371, 0.0321], ["Si", 0.9821, 0.2745, 0.9987], ["Ge", 0.311, 0.9503, 0.005], ["Si", 0.0577, 0.7092, 0.9852], ["Ge", 0.2598, 0.4972, 0.0039], ["Si", 0.4727, 0.2977, 0.9926], ["Ge", 0.7681, 0.9896, 0.0051], ["Si", 0.4712, 0.7925, 0.0043], ["Ge", 0.7744, 0.4943, 0.0006], ["N", 0.5833, 0.1658, 0.4801], ["N", 0.786, 0.7869, 0.4052], ["O", 0.0614, 0.9405, 0.7271], ["O", 0.4991, 0.2087, 0.8229], ["Hf", 0.7962, 0.9393, 0.8577], ["Hf", 0.0196, 0.6425, 0.8124], ["Sr", 0.7783, 0.2563, 0.8406], ["O", 0.5663, 0.4721, 0.8907], ["Sr", 0.769, 0.5565, 0.8773], ["Sr", 0.4688, 0.2361, 0.4183], ["Sr", 0.1355, 0.524, 0.7398], ["Sr", 0.3479, 0.861, 0.8511], ["Sr", 0.5008, 0.538, 0.4534], ["Sr", 0.8466, 0.8986, 0.5839], ["Sr", 0.2248, 0.8997, 0.7657], ["N", 0.3973, 0.1566, 0.5993], ["Sr", 0.5377, 0.972, 0.5915], ["Sr", 0.4827, 0.8023, 0.4058], ["N", 0.25, 0.0612, 0.8175], ["Sr", 0.1351, 0.7982, 0.6839], ["Sr", 0.3529, 0.0851, 0.6561], ["O", 0.3722, 0.4582, 0.7449], ["N", 0.7913, 0.3127, 0.7684], ["Hf", 0.4242, 0.5106, 0.8641], ["Sr", 0.3295, 0.3608, 0.6083], ["Sr", 0.8769, 0.9119, 0.7652], ["Sr", 0.5395, 0.4703, 0.6998], ["N", 0.7516, 0.2806, 0.415], ["O", 0.4143, 0.05, 0.8813], ["O", 0.6976, 0.8399, 0.7298], ["Sr", 0.6405, 0.7947, 0.5174], ["Sr", 0.6435, 0.7344, 0.7914], ["O", 0.7262, 0.4674, 0.824], ["Sr", 0.2383, 0.0097, 0.4198], ["O", 0.6717, 0.7793, 0.5819], ["O", 0.2155, 0.2887, 0.5394], ["Sr", 0.9981, 0.2362, 0.7658], ["O", 0.8817, 0.3763, 0.9841], ["O", 0.9608, 0.1253, 0.5527], ["O", 0.7631, 0.093, 0.8825], ["Sr", 0.2109, 0.4356, 0.418], ["Hf", 0.7191, 0.2855, 0.4707], ["Sr", 0.5439, 0.0416, 0.7853], ["N", 0.8066, 0.7953, 0.8895], ["Sr", 0.5805, 0.2493, 0.6378], ["Hf", 0.9984, 0.7852, 0.888], ["O", 0.5016, 0.7647, 0.9637], ["Sr", 0.5062, 0.8112, 0.6955], ["O", 0.4378, 0.4489, 0.3947], ["O", 0.7114, 0.9376, 0.8122], ["O", 0.3684, 0.6482, 0.8919], ["O", 0.1776, 0.9742, 0.647], ["N", 0.1184, 0.6152, 0.3769], ["Hf", 0.0928, 0.0566, 0.8447], ["O", 0.5536, 0.2118, 0.7378], ["N", 0.0122, 0.7467, 0.9446], ["O", 0.009, 0.6009, 0.6937], ["O", 0.2436, 0.2276, 0.3986], ["Sr", 0.9843, 0.3972, 0.6716], ["Sr", 0.8687, 0.2011, 0.6076], ["Sr", 0.2659, 0.76, 0.9345], ["Hf", 0.8181, 0.4912, 0.7821], ["N", 0.0083, 0.4677, 0.7949], ["Sr", 0.3692, 0.6543, 0.7713], ["O", 0.4784, 0.5757, 0.8201], ["O", 0.9819, 0.4304, 0.3929], ["O", 0.1682, 0.7015, 0.7888], ["O", 0.8729, 0.8722, 0.0016], ["O", 0.4063, 0.3175, 0.668], ["O", 0.1647, 0.1693, 0.8795], ["O", 0.3106, 0.0972, 0.4738], ["N", 0.6087, 0.6153, 0.3824], ["O", 0.8374, 0.0975, 0.7249], ["Sr", 0.032, 0.0881, 0.6784], ["O", 0.9873, 0.1835, 0.8258], ["N", 0.0198, 0.0105, 0.4009], ["Sr", 0.9963, 0.5015, 0.933], ["O", 0.5423, 0.4116, 0.596], ["O", 0.5493, 0.2399, 0.9614], ["N", 0.9717, 0.9121, 0.8442], ["O", 0.6124, 0.6449, 0.6706], ["N", 0.8682, 0.6817, 0.7852], ["Hf", 0.3502, 0.1754, 0.8504], ["Sr", 0.7753, 0.7869, 0.9523], ["Sr", 0.794, 0.6554, 0.7104], ["O", 0.5426, 0.9873, 0.6578], ["Sr", 0.543, 0.3862, 0.7871], ["O", 0.0678, 0.2619, 0.6256], ["O", 0.2593, 0.7924, 0.4022], ["O", 0.3098, 0.9715, 0.9586], ["Sr", 0.5608, 0.2651, 0.5481], ["N", 0.6834, 0.4636, 0.4696], ["Sr", 0.6379, 0.5971, 0.6123], ["Hf", 0.7291, 0.2393, 0.725], ["O", 0.1098, 0.3081, 0.7164], ["N", 0.3743, 0.4065, 0.9809], ["Sr", 0.328, 0.2741, 0.723], ["Sr", 0.0004, 0.7932, 0.4077], ["Sr", 0.0772, 0.37, 0.8537], ["N", 0.5418, 0.8824, 0.4608], ["Sr", 0.142, 0.0633, 0.9321], ["N", 0.0205, 0.6203, 0.8671], ["Sr", 0.5189, 0.5449, 0.9462], ["Sr", 0.979, 0.2241, 0.4242], ["Sr", 0.5142, 0.04, 0.9365], ["O", 0.8767, 0.015, 0.636], ["O", 0.0204, 0.2094, 0.9635], ["O", 0.667, 0.5445, 0.7512], ["Sr", 0.7868, 0.5126, 0.4155], ["O", 0.807, 0.9219, 0.5207], ["O", 0.885, 0.371, 0.8927], ["O", 0.4397, 0.8509, 0.7923], ["O", 0.7716, 0.2876, 0.5236], ["O", 0.8569, 0.1473, 0.4746], ["Sr", 0.1711, 0.1202, 0.584], ["N", 0.621, 0.1108, 0.3784], ["O", 0.316, 0.3644, 0.8569], ["Sr", 0.7331, 0.9969, 0.4333], ["O", 0.7075, 0.104, 0.5711], ["N", 0.1639, 0.5967, 0.9766], ["O", 0.7188, 0.0164, 0.9619], ["Sr", 0.7933, 0.2187, 0.9335], ["O", 0.3106, 0.768, 0.7182], ["O", 0.4199, 0.9965, 0.388], ["N", 0.7528, 0.3236, 0.6779], ["O", 0.7386, 0.5571, 0.9592], ["O", 0.1599, 0.8894, 0.8903], ["O", 0.4939, 0.9491, 0.5328], ["Hf", 0.8123, 0.0996, 0.5251], ["Sr", 0.7392, 0.9764, 0.6807], ["Hf", 0.2571, 0.2681, 0.4895], ["O", 0.3646, 0.3808, 0.4645], ["Sr", 0.9958, 0.3292, 0.522], ["Hf", 0.4747, 0.0193, 0.4876], ["N", 0.1063, 0.3198, 0.4687]]}, "structure_after_r2scan": {"lattice_angstrom": [[11.106, 0.0, 0.0], [0.0, 11.106, 0.0], [0.0, 0.0, 38.707]], "sites_fractional": [["Si", 0.0383, 0.0356, 0.3597], ["Ge", 0.2021, 0.1991, 0.3547], ["Si", 0.022, 0.5031, 0.3607], ["Ge", 0.2221, 0.7214, 0.3615], ["Si", 0.51, 0.0263, 0.3576], ["Ge", 0.7245, 0.2263, 0.3717], ["Si", 0.5122, 0.5111, 0.3645], ["Ge", 0.7205, 0.73, 0.3663], ["Si", 0.1201, 0.3693, 0.3219], ["Ge", 0.3745, 0.1286, 0.3199], ["Si", 0.1199, 0.8738, 0.3233], ["Ge", 0.3795, 0.6197, 0.3247], ["Si", 0.6203, 0.3714, 0.3269], ["Ge", 0.8761, 0.1297, 0.3265], ["Si", 0.6155, 0.8705, 0.3248], ["Ge", 0.8725, 0.6194, 0.3262], ["Si", 0.997, 0.2483, 0.2871], ["Ge", 0.2465, 0.9959, 0.2865], ["Si", 0.9973, 0.7465, 0.2888], ["Ge", 0.2471, 0.4981, 0.288], ["Si", 0.5045, 0.2534, 0.2874], ["Ge", 0.7463, 0.9989, 0.29], ["Si", 0.4999, 0.7482, 0.2878], ["Ge", 0.7444, 0.4961, 0.2891], ["Si", 0.1223, 0.125, 0.2511], ["Ge", 0.3778, 0.375, 0.2511], ["Si", 0.1223, 0.625, 0.2511], ["Ge", 0.3778, 0.875, 0.2511], ["Si", 0.6223, 0.125, 0.2511], ["Ge", 0.8778, 0.375, 0.2511], ["Si", 0.6223, 0.625, 0.2511], ["Ge", 0.8778, 0.875, 0.2511], ["Si", 0.0027, 0.0, 0.2152], ["Ge", 0.2472, 0.25, 0.2152], ["Si", 0.0027, 0.5, 0.2152], ["Ge", 0.2472, 0.75, 0.2152], ["Si", 0.5027, 0.0, 0.2152], ["Ge", 0.7472, 0.25, 0.2152], ["Si", 0.5027, 0.5, 0.2152], ["Ge", 0.7472, 0.75, 0.2152], ["Si", 0.1223, 0.375, 0.1793], ["Ge", 0.3778, 0.125, 0.1793], ["Si", 0.1223, 0.875, 0.1793], ["Ge", 0.3778, 0.625, 0.1793], ["Si", 0.6223, 0.375, 0.1793], ["Ge", 0.8778, 0.125, 0.1793], ["Si", 0.6223, 0.875, 0.1793], ["Ge", 0.8778, 0.625, 0.1793], ["Si", 0.0027, 0.25, 0.1435], ["Ge", 0.2472, 0.0, 0.1435], ["Si", 0.0027, 0.75, 0.1435], ["Ge", 0.2472, 0.5, 0.1435], ["Si", 0.5027, 0.25, 0.1435], ["Ge", 0.7472, 0.0, 0.1435], ["Si", 0.5027, 0.75, 0.1435], ["Ge", 0.7472, 0.5, 0.1435], ["Si", 0.1223, 0.125, 0.1076], ["Ge", 0.3778, 0.375, 0.1076], ["Si", 0.1223, 0.625, 0.1076], ["Ge", 0.3778, 0.875, 0.1076], ["Si", 0.6223, 0.125, 0.1076], ["Ge", 0.8778, 0.375, 0.1076], ["Si", 0.6223, 0.625, 0.1076], ["Ge", 0.8778, 0.875, 0.1076], ["Si", 0.0079, 0.9955, 0.069], ["Ge", 0.2495, 0.2428, 0.0707], ["Si", 0.0038, 0.5009, 0.0717], ["Ge", 0.2417, 0.7514, 0.0713], ["Si", 0.5003, 0.0071, 0.0723], ["Ge", 0.743, 0.2524, 0.0714], ["Si", 0.5048, 0.5013, 0.0722], ["Ge", 0.7527, 0.7454, 0.0708], ["Si", 0.1223, 0.372, 0.0374], ["Ge", 0.385, 0.1294, 0.0318], ["Si", 0.1237, 0.8632, 0.0287], ["Ge", 0.3799, 0.628, 0.0385], ["Si", 0.6138, 0.3754, 0.0342], ["Ge", 0.8819, 0.1331, 0.0374], ["Si", 0.6187, 0.876, 0.0398], ["Ge", 0.8994, 0.636, 0.0326], ["Si", 0.9845, 0.2711, 0.0002], ["Ge", 0.314, 0.9422, 0.0031], ["Si", 0.0495, 0.706, 0.9855], ["Ge", 0.2539, 0.4942, 0.0035], ["Si", 0.4679, 0.2908, 0.9932], ["Ge", 0.7661, 0.9835, 0.0067], ["Si", 0.4722, 0.7836, 0.0044], ["Ge", 0.773, 0.4873, 0.0031], ["N", 0.5673, 0.1619, 0.4784], ["N", 0.7791, 0.7895, 0.4054], ["O", 0.0269, 0.922, 0.7267], ["O", 0.453, 0.1859, 0.8139], ["Hf", 0.7625, 0.926, 0.8607], ["Hf", 0.9941, 0.6339, 0.815], ["Sr", 0.7539, 0.2397, 0.8504], ["O", 0.5357, 0.5007, 0.891], ["Sr", 0.7439, 0.5519, 0.8737], ["Sr", 0.4667, 0.2359, 0.419], ["Sr", 0.1012, 0.5023, 0.7431], ["Sr", 0.3304, 0.8686, 0.8478], ["Sr", 0.4917, 0.531, 0.4564], ["Sr", 0.8258, 0.871, 0.587], ["Sr", 0.196, 0.8966, 0.7652], ["N", 0.3805, 0.1236, 0.6022], ["Sr", 0.5243, 0.944, 0.5943], ["Sr", 0.4785, 0.7924, 0.4067], ["N", 0.2042, 0.0516, 0.8181], ["Sr", 0.1056, 0.778, 0.6849], ["Sr", 0.3353, 0.0576, 0.66], ["O", 0.3327, 0.4512, 0.746], ["N", 0.8172, 0.3365, 0.752], ["Hf", 0.3941, 0.5273, 0.863], ["Sr", 0.3013, 0.3286, 0.6077], ["Sr", 0.8545, 0.8924, 0.7695], ["Sr", 0.5021, 0.4508, 0.7045], ["N", 0.7502, 0.2686, 0.4164], ["O", 0.3819, 0.0637, 0.881], ["O", 0.6732, 0.8178, 0.7306], ["Sr", 0.63, 0.7867, 0.5179], ["Sr", 0.6119, 0.7241, 0.7899], ["O", 0.6975, 0.4249, 0.8236], ["Sr", 0.237, 0.0025, 0.4202], ["O", 0.6477, 0.7532, 0.5815], ["O", 0.2181, 0.2815, 0.5419], ["Sr", 0.9839, 0.2211, 0.7718], ["O", 0.8789, 0.3689, 0.9867], ["O", 0.9578, 0.1049, 0.5544], ["O", 0.7161, 0.0738, 0.8889], ["Sr", 0.2023, 0.4288, 0.4202], ["Hf", 0.7122, 0.2721, 0.474], ["Sr", 0.5392, 0.0291, 0.7796], ["N", 0.7803, 0.7822, 0.8921], ["Sr", 0.5554, 0.2257, 0.6408], ["Hf", 0.9705, 0.7832, 0.8901], ["O", 0.5111, 0.7443, 0.9654], ["Sr", 0.4884, 0.7855, 0.6954], ["O", 0.4358, 0.4499, 0.396], ["O", 0.6774, 0.9198, 0.8155], ["O", 0.3233, 0.675, 0.8822], ["O", 0.1573, 0.9572, 0.6468], ["N", 0.1164, 0.6081, 0.3767], ["Hf", 0.0622, 0.0454, 0.8506], ["O", 0.5429, 0.2401, 0.736], ["N", 0.9977, 0.7389, 0.9451], ["O", 0.9851, 0.5804, 0.6942], ["O", 0.2405, 0.2234, 0.3995], ["Sr", 0.9683, 0.3695, 0.6754], ["Sr", 0.8509, 0.1728, 0.6125], ["Sr", 0.2428, 0.7654, 0.9321], ["Hf", 0.7936, 0.4781, 0.784], ["N", 0.985, 0.4592, 0.8002], ["Sr", 0.3364, 0.6518, 0.7705], ["O", 0.4571, 0.5814, 0.8192], ["O", 0.9786, 0.4242, 0.3939], ["O", 0.1354, 0.6963, 0.7878], ["O", 0.8711, 0.8664, 0.0023], ["O", 0.3781, 0.2903, 0.6698], ["O", 0.1466, 0.1817, 0.8779], ["O", 0.299, 0.088, 0.475], ["N", 0.6101, 0.6113, 0.3814], ["O", 0.7878, 0.0741, 0.7361], ["Sr", 0.0152, 0.0703, 0.6807], ["O", 0.9487, 0.1734, 0.8324], ["N", 0.0189, 0.0064, 0.4015], ["Sr", 0.9658, 0.5049, 0.9347], ["O", 0.5191, 0.3809, 0.5968], ["O", 0.5483, 0.2454, 0.9605], ["N", 0.9351, 0.904, 0.8455], ["O", 0.5917, 0.6111, 0.6712], ["N", 0.8369, 0.6642, 0.7892], ["Hf", 0.315, 0.1756, 0.8468], ["Sr", 0.7551, 0.779, 0.9553], ["Sr", 0.7686, 0.6312, 0.7121], ["O", 0.5277, 0.9635, 0.66], ["Sr", 0.5046, 0.3824, 0.7906], ["O", 0.0568, 0.2406, 0.6262], ["O", 0.2549, 0.7861, 0.4029], ["O", 0.3209, 0.9623, 0.9567], ["Sr", 0.5471, 0.2289, 0.5513], ["N", 0.6755, 0.4498, 0.4695], ["Sr", 0.6094, 0.569, 0.612], ["Hf", 0.7195, 0.2305, 0.7228], ["O", 0.0937, 0.2754, 0.7192], ["N", 0.3646, 0.3958, 0.9813], ["Sr", 0.3061, 0.2565, 0.7271], ["Sr", 0.9945, 0.7884, 0.4049], ["Sr", 0.0461, 0.3663, 0.8573], ["N", 0.5324, 0.8749, 0.4617], ["Sr", 0.1745, 0.093, 0.9317], ["N", 0.992, 0.6175, 0.8696], ["Sr", 0.5242, 0.5242, 0.9503], ["Sr", 0.9745, 0.213, 0.428], ["Sr", 0.5238, 0.0475, 0.9297], ["O", 0.8676, 0.9787, 0.6385], ["O", 0.0257, 0.2117, 0.9643], ["O", 0.634, 0.5317, 0.7543], ["Sr", 0.7795, 0.5003, 0.4162], ["O", 0.8039, 0.9011, 0.5238], ["O", 0.8541, 0.3627, 0.8956], ["O", 0.4113, 0.8535, 0.7881], ["O", 0.7615, 0.2654, 0.5262], ["O", 0.8454, 0.1275, 0.4764], ["Sr", 0.1479, 0.079, 0.5914], ["N", 0.6156, 0.1074, 0.3774], ["O", 0.3067, 0.3691, 0.8527], ["Sr", 0.7229, 0.9917, 0.4336], ["O", 0.7017, 0.0745, 0.5728], ["N", 0.1583, 0.5965, 0.9771], ["O", 0.7109, 0.012, 0.9643], ["Sr", 0.79, 0.209, 0.94], ["O", 0.287, 0.7634, 0.7168], ["O", 0.4184, 0.9855, 0.3878], ["N", 0.7588, 0.2519, 0.6711], ["O", 0.7408, 0.5461, 0.961], ["O", 0.1225, 0.9145, 0.8918], ["O", 0.4909, 0.9538, 0.5339], ["Hf", 0.8104, 0.0783, 0.5279], ["Sr", 0.726, 0.9641, 0.6845], ["Hf", 0.2535, 0.26, 0.4917], ["O", 0.3548, 0.3754, 0.4651], ["Sr", 0.9975, 0.3074, 0.5284], ["Hf", 0.4644, 0.0134, 0.4877], ["N", 0.0997, 0.3096, 0.4726]]}, "definitions": "The barrier for holes is the channel's valence edge less the insulator's, and that for electrons is the insulator's conduction edge less the channel's. By our own rule, the glass's valence edge passes over one filled level for every 20 anions, which in oxides usually puts it 0.2 to 0.7 eV under the highest, and with nitrogen can put it further. Its conduction edge passes over up to as many empty levels that are spread over fewer than ten atoms.", "notes_on_the_results": {"why_null": "Most of this design's stacks have no gap, so charge can cross their interfaces and pin the line-up. The mean barriers are left null, as are those of each stack with no gap."}, "run_times": ["r²SCAN and HSE06 on the channel's crystal in our DFT code (8 atoms): 40 s on 16 vCPUs (AMD EPYC).", "melt, quench and vibrations of the glass with PET-MAD, 6 runs (102 atoms): 1,720 to 3,117 s each on 4 vCPUs (AMD EPYC).", "r²SCAN relaxation of the glass in our DFT code, 6 runs (102 atoms): 354 to 1,417 s each on 16 vCPUs (Intel Xeon).", "levels of the glass in our DFT code, once with HSE06 and twice with dielectric-dependent PBE0, 6 runs (102 atoms): 553 to 1,853 s each on 16 vCPUs (AMD EPYC, Intel Xeon).", "melt and quench of the insulator on the channel with PET-MAD, 10 runs (223 atoms): 496 to 1,377 s each on 16 vCPUs (AMD EPYC, Intel Xeon).", "r²SCAN relaxation of the stack in our DFT code, 10 runs (223 atoms): 340 to 1,038 s each on 16 vCPUs (AMD EPYC, Intel Xeon)."]}